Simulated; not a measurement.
{"formula": "MgAs2", "space_group": "I4_122", "property": "quasiparticle band gap", "method": {"name": "G₀W₀ from r²SCAN, without phonons or spin–orbit coupling, but for the values that name the coupling", "program": "dft", "known_error": "In our tests on 44 semiconductors without heavy atoms, none an oxide, G₀W₀ from r²SCAN missed the measured band gap by 0.15 eV on average, and was more often too wide."}, "notes": ["For the gap with spin–orbit coupling, each band edge is moved as the coupling moves it in r²SCAN.", "The DFT code gives the quasiparticle levels, and our own scripts extrapolate them in plane waves and k-points and interpolate them onto a denser mesh of k-points.", "Coordinates of k are in the reciprocal axes of the conventional cell."], "caution": "The crystal's structure or ground state is in some doubt; see the notes after the results.", "structure": {"cell": {"a": 7.945, "c": 4.602}, "sites": [["Mg", "4a", 0, 0, 0], ["As", "8f", 0.4432, 0.25, 0.125]], "relaxed_in": "r²SCAN", "starting_structure": "a calculated one from the Alexandria database"}, "values": {"band_gap_eV": 1.72, "gap_type": "direct", "valence_top_at": "zone-boundary point k = (1, 0, 0)", "conduction_bottom_at": "zone-boundary point k = (1, 0, 0)", "least_direct_gap_eV": 1.72, "numerical_error_eV": 0.07, "quasiparticle_weight_at_valence_top": 0.76, "quasiparticle_weight_at_conduction_bottom": 0.79, "gap_between_the_same_states_in_r²SCAN_eV": 1.18, "gap_between_the_same_states_with_bare_exchange_eV": 6.0, "band_gap_with_spin_orbit_eV": 1.7, "least_direct_gap_with_spin_orbit_eV": 1.7}, "ground_state": {"method": "r²SCAN", "program": "dft", "energy_above_hull_meV_per_atom": 46, "band_gap_eV": 1.18, "magnetic_order": "none"}, "notes_on_the_results": {"notes": ["On 216 k-points, with the screening and the empty bands cut off at 100 eV, G₀W₀'s gap is an unconverged 1.62 eV. Extrapolating the mesh, from 64 and 216 points, changes that by 0.00 eV. Extrapolating the basis, by runs with harder PAW files and cutoffs of up to 400 eV on a coarser mesh, and by a remainder that is fitted to higher cutoffs in small cells, changes it by +0.10 eV. The numerical error is about ±0.07 eV, mostly from the basis.", "Spin–orbit coupling changes r²SCAN's gap by under 0.02 eV.", "The remaining notes are on the crystal's structure and ground state.", "Only estimates put some other structures of this formula higher, so one may still be lower. They rest on stored DFT results in the DFT code's r²SCAN+rVV10, shifted by a fit to the scale of the DFT code's r²SCAN. Only the shift depends on structures that a learned potential relaxed."]}, "run_times": {"this_property": ["G₀W₀@r²SCAN quasiparticle energies with their ground state, 4 runs (6 atoms): from 6 s (3 k-points, 370 bands, 100 eV screening cutoff) to 36 s (3 k-points, 1,423 bands, 260 eV screening cutoff) on 4 vCPUs (Intel Xeon), summing to 88 s.", "G₀W₀@r²SCAN quasiparticle energies with their ground state, 2 runs (6 atoms): 30 s (6×6×6 k-mesh, 370 bands, 100 eV screening cutoff) and 36 s (3 k-points, 2,678 bands, 400 eV screening cutoff) on 16 vCPUs (AMD EPYC).", "r²SCAN single point with band energies, 2 runs (6 atoms, 81 k-points): 4 s (bands at 1 k-point) and 9 s (bands at 34 k-points) on 4 vCPUs.", "r²SCAN+SOC single point with band energies (6 atoms, 81 k-points, with a search for the band edges over many further k-points): 14 s on 4 vCPUs (Intel Xeon 6975P-C).", "Together these used 25 vCPU-minutes."]}}